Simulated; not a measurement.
{"formula": "NiRhNbO6", "space_group": "P4_2nm", "property": "orbital make-up of the electronic states", "method": {"name": "r²SCAN+U (U = 2.4 eV on Ni), with Löwdin's projections of the states", "program": "our DFT code", "known_error": "In our tests on eleven compounds of Cr to Ni, VASP's U, which acts on other orbitals than our DFT code's, gave the d states 1 to 9 points more of the valence edge, in one made the lowest empty state another band's, and moved the d states' centre up by up to 0.4 eV and the anion's p down by up to 0.6 in the five where those were compared, while another choice of orbitals often changes a share by 10 to 60% of itself."}, "notes": ["Our DFT code projects the states on free atoms' orbitals, made orthogonal by Löwdin's method, and our own script averages over energy, so counts and shares are approximate.", "A shell's centre is the mean energy of the middle 80% of its filled states, over all its element's atoms, and its marks are the means around their 10% and 90% points. Its count includes its share of the bonds, so a formally empty shell has one too.", "What a shell has below the lowest energy that is counted, as in the 2s bands of N, O and F, is left out, so its count can be short.", "Energies are from the valence-band top, and states are counted down to −12 eV. A shell may have gaps between its marks, so its centre is a mean and needn't be a level. Weight in a distant band can pull a mark far out, and the centre too.", "The U lowers the filled states of the shell that it acts on and raises the empty ones, so these figures depend on its size.", "The shares of the highest filled and the lowest empty state are means over any states that are degenerate with them. Those within 0.3 eV can differ, since a flatter band nearby can outweigh that state.", "The rest of the states lies in shells that aren't named, such as most elements' outer s, or in no orbital, as between the atoms. Most metals' empty p shells aren't projected on, so their neighbours' counts and shares take in part of that weight.", "The remaining notes are on the crystal's structure and ground state.", "r²SCAN+U can choose the wrong magnetic order, or give one to a crystal that really has none."], "caution": "The crystal's structure or ground state is in some doubt; see the notes after the results.", "values": {"filled_shells": {"Ni 3d": {"electrons_per_atom": 8.1, "centre_eV": -2.88, "lower_mark_eV": -5.6, "upper_mark_eV": -1.0}, "Rh 4d": {"electrons_per_atom": 6.7, "centre_eV": -3.88, "lower_mark_eV": -6.6, "upper_mark_eV": -0.5}, "Nb 4d": {"electrons_per_atom": 2.5, "centre_eV": -4.34, "lower_mark_eV": -6.5, "upper_mark_eV": -1.6}, "O 2p": {"electrons_per_atom": 4.9, "centre_eV": -3.28, "lower_mark_eV": -6.1, "upper_mark_eV": -0.8}}, "shares_within_0.3_eV_of_the_valence_band_top_percent": {"O 2p": 58, "Rh 4d": 26, "Ni 3d": 11, "Nb 4d": 2, "the rest": 3}, "shares_within_0.3_eV_of_the_conduction_band_bottom_percent": {"O 2p": 45, "Rh 4d": 44, "Ni 3d": 4, "Nb 4d": 4, "the rest": 2}, "shares_of_the_highest_filled_state_percent": {"O 2p": 49, "Rh 4d": 27, "Ni 3d": 15, "Nb 4d": 5, "the rest": 4}, "shares_of_the_lowest_empty_state_percent": {"Rh 4d": 47, "O 2p": 40, "Nb 4d": 9, "Ni 3d": 3, "the rest": 2}}, "structure": {"cell": {"a": 4.615, "c": 9.117}, "sites": [["Ni", "2a", 0, 0, 0], ["Rh", "2a", 0, 0, 0.3346], ["Nb", "2a", 0, 0, 0.6653], ["O", "4c", 0.1947, 0.1947, 0.5015], ["O", "4c", 0.1969, 0.1969, 0.1721], ["O", "4c", 0.2075, 0.2075, 0.8285]], "relaxed_in": "r²SCAN+U (U = 2.4 eV on Ni)", "starting_structure": "a calculated one from the Alexandria database"}, "ground_state": {"method": "r²SCAN+U", "program": "our DFT code", "energy_above_hull_meV_per_atom": 89, "magnetic_order": "antiferromagnetic"}, "notes_on_the_results": {"notes": ["The remaining notes are on the crystal's structure and ground state.", "The electrons with a U may settle in several states, and this is the lowest that a search found in this cell.", "The crystal has moments on Rh, which has no U, and in our tests on such compounds the gap in r²SCAN+U was typically a third of HSE06's.", "The ground state leaves out spin–orbit coupling, which is strong on Rh, and can change or remove the moments, and with them the order and any gap."]}, "run_times": {"this_property": ["Our DFT code, r²SCAN+U single point with density of states (36 atoms, 5×5×5 k-mesh, 9×9×9 k-mesh for the density of states, spin-polarised): 2.3 min on 16 vCPUs (AMD EPYC)."]}}